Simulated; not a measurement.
{"title": "The residual resistivity of Ru2Al3 (Os2Al3 type) with O between the sites, 3.0 for each 100 of all its sites", "composition, at.%": {"Al": 58.3, "Ru": 38.8, "O": 2.9}, "the perfect crystal": "Ru2Al3 (Os2Al3 type), I4/mmm (139)", "series": ["The residual resistivity of Ru2Al3 (Os2Al3 type) with O between the sites", "The residual resistivity of Ru2Al3 (Os2Al3 type) with defects, about 3 for each 100 of all the crystal's sites", "The residual resistivity of conductors with O between the sites, about 3 for each 100 of all the crystal's sites"], "method": "The Kubo–Greenwood formula, summed by our own script on the levels and velocities of plane-wave PAW DFT in VASP 6.6.1, in r²SCAN, PBEsol and LDA, all on structures that PBEsol relaxed at 520 eV on 2×2×2 k-points. Each method has one self-consistent run on each cell, on 8 other inequivalent k-points, at 400 eV, with a Gaussian smearing of 0.1 eV and the PBE PAW datasets O, Al and Ru. The runs have no spin, and no moments were tried. A periodic cell conducts perfectly by itself, so each one's conductivity, as a mean over directions, was summed with an added scattering rate η of 0.1 to 0.5 eV (a Lorentzian's half width), and fitted to 1/(ρ + aη) + cη. The result is the cells' mean ρ, and the extrapolation is our own. The atoms are at rest, so it leaves out phonons, as well as grain boundaries, surfaces, spin–orbit coupling and localisation beyond the cell.", "structures found by": "Three supercells of different shapes each had 120 Al and 80 Ru sites. In each, 6 O atoms were put at random, but at least 2.45 Å apart, on images of one place. That place is the lowest that the learned potential PET-MAD found for a lone one, by relaxing it from 8 holes and points between neighbours. Each cell was shaken and relaxed on PET-MAD, and PBEsol then relaxed its atoms and its cell. The disorder is frozen in, and wasn't annealed. We didn't calculate whether the crystal would hold so much, or would hold it in this form, so a real film may instead have other defects, clusters or a second phase.", "our tests": "We compared about 680 of our results with about 3 defects for each 100 sites, in PBEsol, with the dilute limit by another method and program, which they needn't match exactly. In hosts with ample carriers, about 530 defects with no spin gave a median of 0.99 times that limit, with four fifths between 0.78 and 1.22 times, and all between 0.3 and 2.5. Another 70 weak scatterers, whose limit is under 5 µΩ·cm, gave 0.8 to 2.3 times, and 34 that were run with spin 0.2 to 1.9. In semimetals and other hosts with few carriers, 46 gave 0.1 to 3.3 times. That leaves out the cases that we call unresolved and ten whose guests lay in another place, and no larger amount was compared. The functionals share these errors, so their spread is no bound on them.", "lab check": "This method narrowly passed its lab check on crystals. r²SCAN (or PBEsol, for three with moments) was off by a factor of 1.32 on average, where our limit for passing is 1.35, against the measured residual resistivities of 21 crystals with 2 to 26% of vacancies or solutes. It gave 0.6 to 1.3 times the measured value, but 3.5 times for one nitride whose perfect crystal is unstable. It put in the right order all ten pairs that differ only in amount, and whose measured values differ by over 20%. None had interstitials or exchanged atoms, and none was of NiAl, TiN, Ru, Mo, Rh or Ir.", "doubts": ["Some of these results are doubtful; see the notes after them."], "results": {"r²SCAN": {"the residual resistivity, in µΩ·cm": 45.6, "the same from each cell alone, µΩ·cm": [45.9, 49.9, 41.0], "the same from η of 0.2 to 0.6 eV, µΩ·cm": 56.4, "the same for the perfect crystal, which should give zero, µΩ·cm": 1.3, "states at the Fermi level, per eV and atom": 0.24, "the perfect crystal's states there": 0.24}, "PBEsol": {"the residual resistivity, in µΩ·cm": 51.6, "the same from each cell alone, µΩ·cm": [57.9, 45.7, 51.1], "the same from η of 0.2 to 0.6 eV, µΩ·cm": 63.2, "the same for the perfect crystal, which should give zero, µΩ·cm": 1.5, "states at the Fermi level, per eV and atom": 0.27, "the perfect crystal's states there": 0.26}, "LDA": {"the residual resistivity, in µΩ·cm": 51.8, "the same from each cell alone, µΩ·cm": [58.7, 44.6, 52.1], "the same from η of 0.2 to 0.6 eV, µΩ·cm": 63.4, "the same for the perfect crystal, which should give zero, µΩ·cm": 1.5, "states at the Fermi level, per eV and atom": 0.27, "the perfect crystal's states there": 0.26}}, "the methods' range, as % of their mean": 12, "the resistivity over the number of defects for each 100 of all the sites, µΩ·cm": {"r²SCAN": 15, "PBEsol": 17, "LDA": 17}, "each element's rough share of the states at the Fermi level within the atoms' spheres, in r²SCAN, %": {"Al": 8, "Ru": 90, "O": 1}, "the relaxed cells, in PBEsol": {"density, g/cm³": 6.87, "the perfect crystal's density, g/cm³": 6.97, "swelling over the perfect crystal with as many sites, % by volume (unsure by 0.5 points or more)": 2.3, "a guest's mean number of host atoms within 1.25 times its distance from the second nearest": {"Al": 3.1, "Ru": 1.0}, "the largest principal strain of any cell against the perfect crystal, at equal volumes, % (unsure by up to 2 points)": 2.2, "rms move of the atoms from their sites, Å": 0.12, "shortest and typical distance from an atom of the first element to the nearest of the second, Å": {"O–O": [2.45, 4.76], "O–Ru": [2.04, 2.05], "O–Al": [1.74, 1.75], "Ru–Ru": [2.72, 3.02], "Ru–Al": [2.39, 2.49], "Al–Al": [2.56, 2.74]}}, "the first cell": {"vectors, Å": [[12.284, -6.14, -0.005], [-6.143, -12.282, 0.004], [0.006, 0.002, -14.635]], "atoms, Å": [["O", -5.79, -12.37, -10.46], ["O", 6.72, -15.31, -4.13], ["O", -3.11, -6.76, -4.13], ["O", 0.51, -6.12, -10.46], ["O", 4.18, -7.63, -11.49], ["O", -1.52, -11.12, -3.16], ["Al", 4.48, -16.87, -7.31], ["Al", 4.57, -16.9, -10.11], ["Al", 4.6, -16.89, -4.52], ["Al", -1.53, -13.86, -7.35], ["Al", -1.54, -13.85, -10.15], ["Al", -1.52, -13.78, -4.56], ["Al", 1.55, -13.83, -7.35], ["Al", 1.54, -13.82, -10.15], ["Al", 1.53, -13.79, -4.51], ["Al", 3.06, -15.33, 0.0], ["Al", 3.12, -15.32, -2.83], ["Al", 3.07, -15.35, -11.81], ["Al", 4.56, -13.78, -7.39], ["Al", 4.6, -13.81, -10.17], ["Al", 4.61, -13.79, -4.57], ["Al", 6.12, -15.35, -14.5], ["Al", 6.16, -15.33, -2.47], ["Al", 6.13, -15.4, -11.77], ["Al", 7.66, -13.81, -7.49], ["Al", 7.65, -13.79, -10.22], ["Al", 7.7, -13.85, -4.73], ["Al", -4.57, -10.75, -7.39], ["Al", -4.64, -10.84, -10.16], ["Al", -4.54, -10.7, -4.55], ["Al", -3.05, -12.33, -14.57], ["Al", -3.02, -12.25, -2.75], ["Al", -3.06, -12.32, -11.82], ["Al", -1.51, -10.76, -7.47], ["Al", -1.51, -10.76, -10.2], ["Al", -1.57, -10.73, -4.87], ["Al", 0.06, -12.31, -14.56], ["Al", -0.04, -12.27, -2.75], ["Al", 0.03, -12.3, -11.78], ["Al", 1.54, -10.75, -7.33], ["Al", 1.56, -10.71, -10.15], ["Al", 1.48, -10.78, -4.51], ["Al", 3.07, -12.27, -14.61], ["Al", 3.07, -12.28, -2.82], ["Al", 3.08, -12.26, -11.8], ["Al", 4.59, -10.74, -7.31], ["Al", 4.58, -10.68, -10.13], ["Al", 4.62, -10.79, -4.49], ["Al", 6.12, -12.25, -14.57], ["Al", 6.18, -12.35, -2.77], ["Al", 6.11, -12.24, -11.78], ["Al", 7.65, -10.71, -7.37], ["Al", 7.68, -10.73, -10.16], ["Al", 7.65, -10.78, -4.54], ["Al", -3.07, -9.2, -14.47], ["Al", -3.07, -9.21, -2.57], ["Al", -3.07, -9.23, -11.73], ["Al", -1.55, -7.75, -7.37], ["Al", -1.51, -7.68, -10.15], ["Al", -1.57, -7.76, -4.55], ["Al", 0.06, -9.21, -14.57], ["Al", -0.03, -9.23, -2.76], ["Al", 0.07, -9.16, -11.79], ["Al", 1.56, -7.69, -7.22], ["Al", 1.57, -7.61, -9.99], ["Al", 1.51, -7.7, -4.44], ["Al", 3.06, -9.26, -0.08], ["Al", 3.07, -9.26, -2.87], ["Al", 3.08, -9.13, -11.89], ["Al", 4.6, -7.69, -7.18], ["Al", 4.59, -7.63, -9.78], ["Al", 4.61, -7.68, -4.45], ["Al", 6.19, -9.27, -0.06], ["Al", 6.13, -9.23, -2.84], ["Al", 6.14, -9.2, -11.87], ["Al", 7.66, -7.68, -7.29], ["Al", 7.61, -7.65, -10.14], ["Al", 7.65, -7.68, -4.48], ["Al", 9.18, -9.22, -0.03], ["Al", 9.19, -9.25, -2.85], ["Al", 9.2, -9.19, -11.82], ["Al", 10.67, -7.72, -7.24], ["Al", 10.75, -7.68, -10.09], ["Al", 10.74, -7.65, -4.47], ["Al", -3.04, -6.11, -14.5], ["Al", -3.07, -6.18, -2.47], ["Al", -3.01, -6.11, -11.76], ["Al", -1.57, -4.48, -7.3], ["Al", -1.54, -4.55, -10.11], ["Al", -1.54, -4.6, -4.51], ["Al", 0.03, -6.1, -0.11], ["Al", -0.05, -6.17, -2.85], ["Al", 0.05, -6.11, -12.15], ["Al", 1.54, -4.54, -7.21], ["Al", 1.57, -4.62, -10.05], ["Al", 1.51, -4.58, -4.44], ["Al", 3.07, -6.09, -0.13], ["Al", 3.08, -6.12, -2.89], ["Al", 3.1, -6.15, -11.99], ["Al", 4.63, -4.56, -7.26], ["Al", 4.59, -4.65, -10.1], ["Al", 4.63, -4.58, -4.48], ["Al", 6.21, -6.08, -0.09], ["Al", 6.15, -6.14, -2.84], ["Al", 6.14, -6.12, -11.9], ["Al", 7.68, -4.58, -7.3], ["Al", 7.67, -4.61, -10.14], ["Al", 7.68, -4.58, -4.48], ["Al", 9.19, -6.15, -0.02], ["Al", 9.2, -6.14, -2.84], ["Al", 9.23, -6.16, -11.83], ["Al", 0.01, -3.06, -0.06], ["Al", -0.01, -3.04, -2.85], ["Al", 0.03, -3.07, -11.85], ["Al", 1.56, -1.6, -7.29], ["Al", 1.53, -1.54, -10.11], ["Al", 1.56, -1.5, -4.46], ["Al", 3.09, -3.07, -0.05], ["Al", 3.11, -3.03, -2.85], ["Al", 3.08, -3.1, -11.84], ["Al", 0.04, -15.36, 0.0], ["Al", 0.01, -15.31, -2.82], ["Al", 6.15, -3.1, -11.82], ["Al", -0.02, -0.04, -0.1], ["Al", 6.16, -18.37, -2.85], ["Al", 12.26, -6.18, -12.17], ["Ru", 4.57, -16.88, -13.13], ["Ru", 4.59, -16.9, -1.52], ["Ru", -1.51, -13.84, -13.08], ["Ru", -1.52, -13.81, -1.46], ["Ru", 1.55, -13.81, -13.08], ["Ru", 1.55, -13.81, -1.54], ["Ru", 3.08, -15.34, -5.75], ["Ru", 3.05, -15.34, -8.87], ["Ru", 4.6, -13.8, -13.05], ["Ru", 4.6, -13.79, -1.47], ["Ru", 6.09, -15.34, -6.12], ["Ru", 6.13, -15.39, -8.94], ["Ru", 7.68, -13.8, -12.96], ["Ru", 7.68, -13.81, -1.26], ["Ru", -4.58, -10.75, -13.1], ["Ru", -4.55, -10.78, -1.41], ["Ru", -3.09, -12.31, -5.89], ["Ru", -3.06, -12.31, -8.85], ["Ru", -1.5, -10.75, -12.97], ["Ru", -1.52, -10.72, -1.14], ["Ru", 0.02, -12.31, -5.91], ["Ru", 0.01, -12.29, -8.91], ["Ru", 1.56, -10.73, -13.08], ["Ru", 1.51, -10.76, -1.54], ["Ru", 3.06, -12.27, -5.79], ["Ru", 3.06, -12.26, -8.88], ["Ru", 4.61, -10.7, -13.1], ["Ru", 4.61, -10.78, -1.56], ["Ru", 6.15, -12.3, -5.83], ["Ru", 6.12, -12.26, -8.9], ["Ru", 7.69, -10.75, -13.07], ["Ru", 7.66, -10.76, -1.51], ["Ru", -3.08, -9.22, -6.03], ["Ru", -3.09, -9.23, -8.97], ["Ru", -1.52, -7.68, -13.05], ["Ru", -1.5, -7.72, -1.4], ["Ru", 0.01, -9.21, -5.84], ["Ru", 0.02, -9.18, -8.87], ["Ru", 1.58, -7.67, -13.28], ["Ru", 1.55, -7.68, -1.62], ["Ru", 3.05, -9.23, -5.71], ["Ru", 3.04, -9.21, -8.74], ["Ru", 4.69, -7.67, -13.5], ["Ru", 4.58, -7.68, -1.62], ["Ru", 6.13, -9.22, -5.76], ["Ru", 6.15, -9.21, -8.82], ["Ru", 7.67, -7.67, -13.1], ["Ru", 7.68, -7.69, -1.57], ["Ru", 9.19, -9.22, -5.73], ["Ru", 9.17, -9.18, -8.86], ["Ru", 10.72, -7.72, -13.17], ["Ru", 10.74, -7.68, -1.59], ["Ru", 9.2, -12.25, -6.12], ["Ru", -3.04, -6.14, -8.94], ["Ru", -1.53, -4.56, -13.12], ["Ru", -1.52, -4.59, -1.53], ["Ru", -0.03, -6.15, -5.7], ["Ru", -0.05, -6.1, -8.48], ["Ru", 1.59, -4.57, -13.23], ["Ru", 1.54, -4.58, -1.63], ["Ru", 3.06, -6.12, -5.68], ["Ru", 3.07, -6.09, -8.62], ["Ru", 4.63, -4.62, -13.16], ["Ru", 4.63, -4.58, -1.58], ["Ru", 6.14, -6.13, -5.75], ["Ru", 6.16, -6.11, -8.78], ["Ru", 7.71, -4.6, -13.11], ["Ru", 7.7, -4.59, -1.58], ["Ru", 9.18, -6.15, -5.77], ["Ru", 9.2, -6.15, -8.88], ["Ru", 0.0, -3.04, -5.74], ["Ru", -0.01, -3.06, -8.83], ["Ru", 1.57, -1.59, -13.18], ["Ru", 1.55, -1.52, -1.59], ["Ru", 3.08, -3.06, -5.74], ["Ru", 3.08, -3.08, -8.84], ["Ru", 0.02, -15.34, -5.78], ["Ru", 6.14, -3.08, -8.87], ["Ru", 6.16, -18.39, -5.71], ["Ru", 12.2, -6.17, -8.47]]}, "notes_on_the_results": {"doubts": ["In r²SCAN, PBEsol and LDA a higher range of η moves the value by over 20%."]}, "run_times": ["relaxations with the learned potential PET-MAD, and not DFT, 5 runs (56 to 206 atoms): 22 to 37 s each on 4 vCPUs (Intel Xeon).", "PBEsol relaxation, in VASP, 4 runs (200 to 206 atoms): 628 to 3,238 s each on 32 vCPUs (AMD EPYC, Intel Xeon).", "r²SCAN single point with optical matrix elements, in VASP, 6 runs (200 to 206 atoms): 723 to 2,684 s each on 32 vCPUs (AMD EPYC, Intel Xeon).", "PBEsol single point with optical matrix elements, in VASP, 6 runs (200 to 206 atoms): 829 to 1,355 s each on 32 vCPUs (AMD EPYC, Intel Xeon).", "LDA single point with optical matrix elements, in VASP, 6 runs (200 to 206 atoms): 675 to 1,954 s each on 32 vCPUs (AMD EPYC, Intel Xeon)."]}